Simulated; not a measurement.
{"formula": "Ni2Mn3Fe(PO4)6", "space_group": "P1", "property": "Bader charges", "method": {"name": "r²SCAN+U (U = 2.4 eV on Ni, 1.7 eV on Mn and 2.5 eV on Fe), with Bader's analysis of the density", "program": "our DFT code", "known_error": "In our tests on over 100 crystals, our DFT code's and VASP's mean charges of an element differed by 0.01 e in the median, and by about 0.3 e at most, in perchlorates, where our DFT code's match a calculation with all the electrons."}, "notes": ["Sites are numbered by element in the order of the structure's list, and are given only where an element's atoms differ by 0.05 e or more.", "A Bader charge is not an oxidation state: in a salt it's usually smaller, and in an alloy it also counts how the atoms share the space.", "Our own script averages the atoms' charges, and gives any maximum of the density on a bond between two like atoms of a non-metal or metalloid to those atoms.", "The remaining notes are on the crystal's structure and ground state.", "In our tests on oxides, the gap in r²SCAN with a U missed measured ones by 0.5 eV on average, and was about as often too wide as too narrow.", "r²SCAN+U can choose the wrong magnetic order, or give one to a crystal that really has none.", "With a U, an order of the d orbitals can distort a crystal far more than it really does."], "caution": "The crystal's structure or ground state is in some doubt; see the notes after the results.", "structure": {"cell": {"a": 8.269, "b": 8.319, "c": 8.399, "alpha": 60.49, "beta": 61.16, "gamma": 61.3}, "sites": [["Ni", "1a", 0, 0, 0], ["Ni", "1a", 0.4984, 0.4989, 0.503], ["Mn", "1a", 0.1348, 0.1431, 0.1468], ["Mn", "1a", 0.6397, 0.643, 0.6435], ["Mn", "1a", 0.8559, 0.8581, 0.8618], ["Fe", "1a", 0.3561, 0.3556, 0.3601], ["P", "1a", 0.0389, 0.7522, 0.4666], ["P", "1a", 0.2482, 0.5439, 0.9581], ["P", "1a", 0.4592, 0.0366, 0.7506], ["P", "1a", 0.5429, 0.9537, 0.251], ["P", "1a", 0.748, 0.4614, 0.0411], ["P", "1a", 0.9473, 0.2515, 0.5517], ["O", "1a", 0.0467, 0.9184, 0.2667], ["O", "1a", 0.0833, 0.7454, 0.9382], ["O", "1a", 0.1104, 0.3106, 0.5176], ["O", "1a", 0.1917, 0.3785, 0.9924], ["O", "1a", 0.2387, 0.5938, 0.4517], ["O", "1a", 0.2603, 0.0422, 0.9061], ["O", "1a", 0.3072, 0.5132, 0.1169], ["O", "1a", 0.3804, 0.9842, 0.1944], ["O", "1a", 0.4094, 0.5669, 0.7561], ["O", "1a", 0.4519, 0.2381, 0.5911], ["O", "1a", 0.5093, 0.8834, 0.6693], ["O", "1a", 0.513, 0.1152, 0.3061], ["O", "1a", 0.5632, 0.7511, 0.4172], ["O", "1a", 0.5899, 0.4503, 0.2394], ["O", "1a", 0.6157, 0.989, 0.8294], ["O", "1a", 0.6735, 0.5089, 0.8834], ["O", "1a", 0.7449, 0.4149, 0.5764], ["O", "1a", 0.7457, 0.932, 0.0882], ["O", "1a", 0.8269, 0.6164, 0.9966], ["O", "1a", 0.8814, 0.6787, 0.5053], ["O", "1a", 0.9091, 0.2615, 0.0497], ["O", "1a", 0.9307, 0.0851, 0.7539], ["O", "1a", 0.9705, 0.1964, 0.3958], ["O", "1a", 0.9942, 0.8223, 0.6248]], "relaxed_in": "r²SCAN+U (U = 2.4 eV on Ni, 1.7 eV on Mn and 2.5 eV on Fe)", "starting_structure": "a calculated one from the Materials Project"}, "values": {"mean_charges_e": {"Ni": 1.46, "Mn": 2.09, "Fe": 2.07, "P": 3.9, "O": -1.45}, "charges_of_unlike_sites_e": {"Mn1": 1.99, "Mn2": 2.14, "Mn3": 2.15, "O1": -1.43, "O2": -1.4, "O3": -1.49, "O4": -1.46, "O5": -1.49, "O6": -1.5, "O7": -1.49, "O8": -1.48, "O9": -1.4, "O10": -1.49, "O11": -1.41, "O12": -1.49, "O13": -1.4, "O14": -1.49, "O15": -1.41, "O16": -1.42, "O17": -1.4, "O18": -1.4, "O19": -1.41, "O20": -1.41, "O21": -1.46, "O22": -1.4, "O23": -1.51, "O24": -1.42}, "mean_basin_volumes_Å3": {"Ni": 10.2, "Mn": 6.9, "Fe": 7.4, "P": 2.8, "O": 14.5}}, "ground_state": {"method": "r²SCAN+U", "program": "our DFT code", "energy_above_hull_meV_per_atom": 31, "magnetic_order": "ferrimagnetic", "kind_of_order_is_decided_in_this_method": false}, "notes_on_the_results": {"notes": ["The remaining notes are on the crystal's structure and ground state.", "The crystal's relaxation began in space group R3 with 36 atoms in the primitive cell, and didn't keep that symmetry.", "The magnetic order is undecided, since the lowest states are too close to rank with confidence."]}, "run_times": {"this_property": ["Our DFT code, r²SCAN+U single point with Bader charges (36 atoms, 120 k-points, spin-polarised): 4.1 min on 16 vCPUs (AMD EPYC)."]}}